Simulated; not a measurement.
{"formula": "Ta3Ru", "space_group": "Immm", "property": "Mössbauer parameters", "of": {"nucleus": "99Ru"}, "method": {"name": "r²SCAN", "program": "dft", "known_error": "In our tests its isomer shifts missed 11 measured ones by 0.06 mm/s on average, of a range of 1.9."}, "notes": ["The parameters are for atoms at rest. Velocities are for the γ ray of 89.4 keV. The coupling is eQVzz, for the excited level's tabulated quadrupole moment Q of +231 mb (Stone, IAEA, INDC(NDS)-0833, 2021).", "The isomer shift is against Ru metal, from the density at the nucleus by a straight line that is fitted to the measured shifts of 11 sites. Four of those are complex ions, which we calculated in salts of our own choice. We haven't compared this nucleus's calculated couplings with measured ones.", "Spin–orbit coupling is left out, which can move the gradients at and beside Ta. In our tests it moved some heavy elements' by next to nothing, and Bi's in Bi₂Se₃ by over half."], "structure": {"cell": {"a": 3.197, "b": 4.536, "c": 9.246}, "sites": [["Ta", "2a", 0, 0, 0], ["Ta", "4j", 0.5, 0, 0.2556], ["Ru", "2c", 0.5, 0.5, 0]], "relaxed_in": "r²SCAN", "starting_structure": "a calculated one from the Alexandria database"}, "values": {"sites": {"Ru": {"isomer_shift_mm_per_s": 0.01, "quadrupole_coupling_mm_per_s": 0.59, "Vzz_1e21_V_per_m2": 7.67, "asymmetry": 0.24, "Vzz_axis": "along a"}}}, "ground_state": {"method": "r²SCAN", "program": "dft", "energy_above_hull_meV_per_atom": 29, "magnetic_order": "none"}, "notes_on_the_results": {"notes": ["By Löwdin's projections, Ru's d orbitals hold 7.27 electrons, and dxy + dx²−y² − (dxz + dyz)/2 − dz² is +0.02, with z along the axis of Vzz. These counts move charge from anions to cations, so they compare only between sites with like neighbours, and to about 0.03 electron. A positive imbalance makes Vzz more positive, but uneven p orbitals, which aren't counted, often outweigh it.", "The remaining notes are on the crystal's structure and ground state.", "The crystal lies 29 meV per atom above another structure of this formula, one from Alexandria in space group P4/mmm."]}, "run_times": {"this_property": ["r²SCAN single point with electric field gradients, 2 runs (4 atoms): 10 s (6,000 k-points) and 30 s (15,552 k-points) on 16 vCPUs (Intel Xeon).", "r²SCAN single point (4 atoms, 3,456 k-points): 51 s on 4 vCPUs (Intel Xeon).", "Together these used 14 vCPU-minutes."]}}